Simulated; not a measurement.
{"formula": "CaLaFeVO6", "space_group": "Pc", "property": "altermagnetism and spin splitting", "method": {"name": "r²SCAN+U (U = 2.5 eV on Fe and 1 eV on V)", "program": "dft", "known_error": "Its classing of a given order agreed with a second analysis for all 137 antiferromagnets in our tests, and r²SCAN overstated the largest splitting by 40% in the one metal that we set against photoemission (Yang et al., arXiv:2405.12575)."}, "notes": ["These values belong to the calculated collinear order, which may well not be the real one, and another order would have others.", "A mean splitting is over a k-mesh with points where symmetry allows no splitting, which in our tests made it typically 5% too low, and can hide most of a small one.", "The remaining notes are on the crystal's structure and ground state.", "In our tests on oxides, the gap in r²SCAN with a U missed measured ones by 0.5 eV on average, and was about as often too wide as too narrow.", "r²SCAN+U can choose the wrong magnetic order, or give one to a crystal that really has none."], "caution": "The crystal's structure or ground state is in some doubt; see the notes after the results.", "values": {"is_altermagnet": true, "largest_spin_moment_within_a_sphere_μB": 3.95, "wave_type": "d", "mean_splitting_in_the_top_1_eV_of_filled_states_eV": 0.014, "mean_splitting_in_the_bottom_1_eV_of_empty_states_eV": 0.014, "largest_splitting_in_those_filled_states_eV": 0.052, "is_clearly_below_other_sorts_of_order": null, "best_other_order_less_best_altermagnet_meV_per_magnetic_atom": 3.1}, "structure": {"cell": {"a": 5.472, "b": 5.54, "c": 9.368, "beta": 125.65}, "sites": [["Ca", "2a", 0, 0.2072, 0], ["La", "2a", 0.4787, 0.2789, 0.4996], ["Fe", "2a", 0.2374, 0.251, 0.7507], ["V", "2a", 0.7361, 0.2498, 0.2486], ["O", "2a", 0.0558, 0.033, 0.2877], ["O", "2a", 0.4122, 0.4581, 0.2092], ["O", "2a", 0.486, 0.0302, 0.7132], ["O", "2a", 0.5791, 0.2627, 0.0114], ["O", "2a", 0.9118, 0.2327, 0.4902], ["O", "2a", 0.9905, 0.4652, 0.793]], "relaxed_in": "r²SCAN+U (U = 2.5 eV on Fe and 1 eV on V)", "starting_structure": "a calculated one from the Materials Project"}, "ground_state": {"method": "r²SCAN+U", "program": "dft", "energy_above_hull_meV_per_atom": 18, "magnetic_order": "antiferromagnetic"}, "notes_on_the_results": {"notes": ["In the calculated order, spins are parallel out to 3.82 Å, and opposed in all of the Fe–V pairs at 3.89 Å and in all of the Fe–Fe pairs at 5.45 Å. The real crystal's pattern can be another.", "It is an altermagnet, of d-wave type. No translation or inversion takes one spin's atoms to the other's, but a glide reflection does. So the two spins' bands are split, with a sign that changes across two surfaces through Γ. Of the orders that were searched, the best that isn't an altermagnet lies 3.3 meV per Fe or V atom higher. That compares the best order of each sort on the structure and k-points of the search's rougher runs, and so leaves out what each gains by relaxing. An order that alternates from cell to cell is no altermagnet. For each of the 7 distinct ways to double the cell, the one that is most like this order was also run, with no atom moved from this order's own relaxed structure. The lowest of those, which alternates across the (001) planes, lies 3.1 meV per Fe or V atom higher. The energy that is given for the best other order counts the lowest of the doubled cells too.", "The splittings leave out spin–orbit coupling, and are between each band and the same band of the other spin at its k-point. The largest splitting found in the top 1 eV of the filled states is 0.052 eV, between −0.28 and −0.23 eV from the valence top, at a point near k = (0.3, 0.19, 0.12). Bands are paired in order of energy, which understates a splitting where they cross. Here k is in the reciprocal axes of the conventional cell.", "The remaining notes are on the crystal's structure and ground state.", "One compound that might be among its lowest competing phases, Ca₃Fe₂V₃O₁₂ (structure by analogy, space group Ia-3d, with 80 atoms in its primitive cell), went uncalculated, so the energy above the hull may be too low.", "The lowest calculated mixture of competing phases rests on the fitted energy of Fe, with which that metal's compounds are usually off by 0.1 eV for each of its atoms, and seldom by over 0.3. Alloys and other metal-rich compounds of Fe are left out in r²SCAN+U, and one of them might lower the mixture."]}, "run_times": {"this_property": ["r²SCAN+U single point, 8 runs (spin-polarised): from 36 s to 71 s (both of those: 40 atoms, 48 k-points) on 16 vCPUs (AMD EPYC), summing to 7.6 min."]}}